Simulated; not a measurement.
{"formula": "InSe", "space_group": "C2/m", "property": "dielectric response", "method": {"name": "r²SCAN perturbation theory for the field, and r²SCAN+rVV10 finite displacements for the vibrations, at 0 K", "program": "dft", "known_error": "In our tests against measurements, in r²SCAN, electronic permittivities of main-group and closed-shell compounds were typically 4% too high (65 crystals), and static ones under 20 were 4% off (85, mostly measured at room temperature)."}, "notes": ["The indices and the reflectance, at normal incidence, hold well below the gap and above the vibrations, and the polarisability is by Clausius and Mossotti's relation. A single permittivity is a mean over directions, and the single index and the reflectance follow from the mean electronic permittivity. The principal indices are listed lowest first, and the birefringence is their spread.", "Tensors have x along a and y in the plane of a and b, and a Born tensor is that of the atom at its site's listed position, with a row for each direction of the field.", "The listed frequencies are harmonic, at Γ and transverse, with each degenerate set given once. Stability away from Γ wasn't calculated.", "The remaining notes are on the crystal's structure and ground state.", "A crystal with this formula and space group has been made, but this one began from another, predicted structure, and needn't have the same arrangement of atoms.", "The gap in r²SCAN+rVV10 is typically 20 to 30% too narrow, by our tests."], "caution": "The crystal's structure or ground state is in some doubt; see the notes after the results.", "values": {"static_permittivity": 13.3, "electronic_permittivity": 7.75, "ionic_permittivity": 5.52, "refractive_index": 2.78, "principal_refractive_indices": [2.601, 2.654, 3.071], "birefringence": 0.469, "reflectance_below_the_gap": 0.222, "electronic_polarisability_Å3_per_formula_unit": 9.83, "static_permittivity_tensor": [[18.1, 0, -4.5], [0, 10.3, 0], [-4.5, 0, 11.4]], "electronic_permittivity_tensor": [[9.4, 0, -0.24], [0, 6.77, 0], [-0.24, 0, 7.07]], "born_charges_e": [{"site": "In", "mean": 2.41, "tensor": [[2.67, 0, -0.58], [0, 2.43, 0], [-0.5, 0, 2.13]]}, {"site": "Se", "mean": -2.41, "tensor": [[-2.67, 0, 0.58], [0, -2.43, 0], [0.5, 0, -2.13]]}], "infrared_active_frequencies_cm-1": [119, 171, 183], "permittivity_that_each_adds": [3.77, 1.19, 0.57], "other_optical_frequencies_cm-1": [52, 68, 133, 164, 173, 227], "highest_polar_longitudinal_frequency_cm-1": 211}, "measured": ["Measured on InSe (phase not stated): electronic permittivity 6.2 (in the basal plane).", "Measured on InSe (phase not stated): electronic permittivity 4.9 (along c).", "Measured on InSe (gamma (layered), R3m): highest zone-centre phonon 227 cm⁻¹ (Raman).", "Measured on InSe (γ (3R), R3m): highest zone-centre phonon 225 cm⁻¹ (single crystal, A1 nonpolar mode, Raman scattering).", "Measured on InSe (phase not stated): static permittivity 10.6."], "structure": {"cell": {"a": 11.366, "b": 4.035, "c": 6.113, "beta": 121.91}, "sites": [["In", "4i", 0.1393, 0, 0.0792], ["Se", "4i", 0.1883, 0, 0.6856]], "relaxed_in": "r²SCAN+rVV10", "starting_structure": "a calculated one from the Alexandria database"}, "ground_state": {"method": "r²SCAN+rVV10", "program": "dft", "energy_above_hull_meV_per_atom": 36, "magnetic_order": "none"}, "notes_on_the_results": {"notes": ["Light that passes straight through the layers has indices of 2.601 and 3.065, which differ by 0.464.", "For a field straight across the layers the static permittivity is 11.4. Of the 5.52 that the ions add to the mean permittivity, 3.77 comes from the vibration at 119 cm⁻¹ (kinetic energy 59% Se and 41% In), 1.19 from that at 171 cm⁻¹ (59% Se and 41% In) and 0.57 from that at 183 cm⁻¹ (59% Se and 41% In). The polar vibrations' mean frequency, weighted by what each adds and taken over inverse squares, is 130 cm⁻¹.", "The lowest optical vibration's kinetic energy is 85% In and 15% Se, and the highest one's 72% In and 28% Se.", "The structure's symmetry forbids piezoelectricity.", "The remaining notes are on the crystal's structure and ground state.", "The crystal lies 36 meV per atom above another structure of this formula, one from the Materials Project in space group R3m."]}, "run_times": {"this_property": ["r²SCAN+rVV10 finite-difference Γ-point phonons with their ground state (4 atoms, 135 k-points): 28 s on 16 vCPUs (Intel Xeon).", "r²SCAN DFPT permittivity and Born charges with their ground state (4 atoms, 135 k-points, 1,512-point k-mesh for the density and further k-points of its own for the field's response): 53 s on 16 vCPUs (AMD EPYC).", "Together these used 22 vCPU-minutes."]}}